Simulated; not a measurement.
{"material": "amorphous C₆₃B₂₀N₁₇ at 2.877 g/cm³", "nominal_atomic_percent": {"B": 20.0, "C": 63.0, "N": 17.0}, "how_its_cells_were_made": "Learned potentials (NEPs) cooled 6 melts of about 99 atoms (starting temperature 5000 to 5300 K) at 43 to 180 K/ps, at the stated density. Of several coolings of each, the amorphous one of lowest energy was annealed by the learned potential PET-MAD. The amorphous ones were 3 from NEP89. VASP, in r²SCAN+rVV10 without spin, then relaxed each glass's atoms at 0 K. Springs hindered gas molecules from forming while it was hot. The density is an input. So fast a quench leaves far more dangling bonds than a real film has, and the composition may really crystallise or unmix.", "cell": "Number 2 of 3. One cell's values scatter about the glass's.", "atoms_in_the_cell": {"B": 19, "C": 62, "N": 17}, "structure": {"method": "A learned potential's quench, last relaxed in r²SCAN+rVV10 by our DFT code.", "cubic_cell_side_angstrom": 8.819, "positions_angstrom": {"B": [[6.24, 8.71, 2.6], [7.39, 1.13, 0.95], [5.76, 3.35, 7.77], [7.35, 1.96, 3.19], [2.72, 7.95, 8.6], [6.08, 0.75, 5.04], [7.77, 7.66, 8.29], [3.9, 7.53, 1.9], [0.62, 5.82, 5.21], [4.38, 4.48, 3.72], [0.88, 2.53, 0.47], [3.02, 6.26, 4.49], [1.94, 4.09, 4.01], [8.51, 4.15, 7.57], [4.78, 4.17, 1.26], [7.26, 3.33, 0.99], [2.25, 7.59, 6.22], [2.09, 3.93, 7.49], [1.0, 6.22, 7.85]], "C": [[6.13, 6.88, 2.52], [2.39, 3.93, 1.44], [7.54, 4.65, 1.73], [6.62, 3.38, 6.42], [4.63, 0.68, 0.88], [2.99, 0.09, 5.63], [8.34, 7.9, 5.98], [0.43, 1.14, 5.16], [2.92, 2.52, 5.36], [7.59, 5.46, 8.1], [2.38, 7.71, 1.44], [3.73, 8.77, 4.45], [4.9, 2.15, 8.08], [0.62, 6.08, 2.17], [3.93, 0.86, 3.27], [3.93, 5.38, 0.53], [5.73, 6.48, 6.52], [7.95, 6.47, 5.73], [4.56, 6.7, 0.76], [4.18, 1.94, 0.51], [4.71, 0.24, 2.21], [2.2, 0.56, 8.52], [7.03, 4.06, 4.17], [3.57, 2.89, 1.54], [4.08, 5.28, 7.83], [6.55, 7.9, 0.35], [8.63, 1.87, 6.18], [0.07, 8.63, 4.96], [2.25, 1.52, 7.51], [8.24, 1.08, 7.24], [0.97, 1.68, 3.91], [6.04, 6.62, 1.02], [6.99, 6.06, 6.86], [0.16, 4.78, 1.85], [5.26, 8.68, 8.59], [1.87, 6.35, 1.61], [1.56, 0.14, 1.8], [4.8, 7.1, 3.04], [8.68, 7.0, 2.99], [6.92, 6.8, 4.69], [5.33, 0.91, 7.51], [2.65, 5.26, 1.17], [4.38, 7.29, 4.39], [5.65, 6.96, 5.2], [4.64, 6.46, 7.42], [3.34, 2.09, 2.93], [6.1, 3.77, 5.23], [8.16, 8.53, 7.16], [3.54, 4.2, 7.07], [8.4, 3.66, 4.64], [6.77, 5.31, 0.54], [4.3, 7.54, 8.36], [1.02, 3.71, 1.53], [7.88, 1.68, 8.42], [0.36, 8.19, 3.65], [3.75, 3.61, 5.84], [6.65, 4.45, 2.91], [8.14, 3.27, 6.16], [1.42, 1.03, 0.78], [2.72, 1.37, 6.19], [2.31, 2.53, 3.95], [7.29, 6.83, 3.34]], "N": [[5.97, 4.01, 0.29], [8.24, 3.0, 8.67], [4.79, 4.0, 4.97], [7.14, 8.68, 1.41], [8.61, 2.56, 3.68], [8.57, 6.5, 8.45], [6.65, 0.79, 3.77], [0.71, 4.55, 4.57], [5.74, 0.75, 6.28], [5.3, 4.5, 2.63], [1.86, 6.62, 5.2], [1.94, 7.23, 7.53], [1.03, 4.83, 7.53], [1.72, 2.65, 7.95], [3.03, 5.01, 3.82], [1.01, 0.4, 3.04], [7.08, 2.17, 1.8]]}}, "density": {"method": "It's an input.", "g_per_cm3": 2.88}, "pressure": {"method": "The static pressure at that density, in r²SCAN+rVV10 by our DFT code.", "known_error": "It was within 1.5 GPa of VASP's in 19 films. It depends on the quench, and isn't a prediction of a deposited film's stress.", "caution": "Some of these results are doubtful; see the notes after them.", "gpa": 13.7, "notes_on_the_results": {"caution": ["At this density the quenched network is strongly compressed, so the values below aren't those of a film that is free of stress."]}}, "thermal_conductivity": {"method": "Calculated by the harmonic theory of Allen and Feldman, in r²SCAN+rVV10 without spin, by our plane-wave PAW DFT code. That relaxed the cell's atoms again at its volume, to 0.003 eV/Å, and found its force constants by perturbation theory, at 500 eV and the k-point (¼, ¼, ¼). They were interpolated to 4×4×4 wavevectors. The long-ranged forces of the Born charges are left out in this cell, where the filled and empty levels at that k-point, which may be a defect's, lie within 0.5 eV, and the levels there are smeared by 0.05 eV. A mode's diffusivity sums its couplings to the others by the heat flux, and we gave that sum's delta function a Gaussian's standard deviation of 2.7 meV, which is four spacings of the lower half of the modes. The modes have Bose–Einstein statistics, and the structure is frozen at every temperature. Anharmonicity, the long free paths of sound waves, any electrons' heat and a film's interfaces are left out.", "known_error": "It failed its check, and can read far too low. For 17 films of silicon nitride, silicon and carbon at room temperature, it gave a median 0.7 of the measured value, and 0.4 to 1.0 for eight in ten. It told them apart no better than one constant does. Hydrogenated silicon came out at a third of the measured value, and a bulk diamond-like carbon at under a tenth. Three carbon films read 0.8 to 1.5 at room temperature, and 0.4 to 0.9 at 100 K.", "cautions": ["Some of these results are doubtful; see the notes after them."], "at_300_k_w_per_m_k": 2.02, "along_x_y_and_z_at_300_k_w_per_m_k": [1.84, 1.88, 2.33], "by_temperature_w_per_m_k": {"100 K": 0.469, "150 K": 0.886, "200 K": 1.31, "250 K": 1.69, "300 K": 2.02, "400 K": 2.5, "500 K": 2.83, "600 K": 3.04}, "notes_on_the_results": {"cautions": ["In this cell, halving or doubling the Gaussian changes the value at 100 K by 28%."]}}, "notes_on_the_results": {"remarks": ["3 of the 6 melts ended with crystallites or stacked layers, and are left out."]}, "run_times": ["r²SCAN+rVV10 relaxation, perturbation theory and Allen–Feldman sums in our DFT code (98 atoms): 277 s on 16 vCPUs (AMD EPYC)."]}